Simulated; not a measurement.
{"formula": "La2IrZn16", "space_group": "R3m", "property": "electric field gradients and quadrupole couplings", "method": {"name": "r²SCAN", "program": "our DFT code", "known_error": "In our tests on 74 crystals, 83 quadrupole couplings of various elements lay typically 10% from the measured ones, and within 25% four times in five, though small ones can be far off."}, "notes": ["The gradients are for atoms at rest. Vzz is the tensor's principal value of largest size. A coupling is the size of eQVzz/h, for the isotope's tabulated quadrupole moment Q (Stone, IAEA, INDC(NDS)-0833, 2021). A site's number counts its element's sites in the structure's order. The gradients are calculated with harder PAW data than usual, which can change the gradients at elements other than Ir by about a tenth.", "Spin–orbit coupling is left out, which can move the gradients at and beside Ir. In our tests it moved some heavy elements' by next to nothing, and Bi's in Bi₂Se₃ by over half.", "The gradient at Ir is less sure than the known error says. In our repeats of gradients over 0.3 × 10²¹ V/m² that passed our other checks, our DFT code's and VASP's sizes differed by over a quarter at 17 of 48 sites of Ni and 12 of 44 of Ir, against 4% of all others."], "caution": "Some of these results are doubtful; see the notes after them.", "structure": {"cell": {"a": 9.005, "c": 13.174}, "sites": [["La", "3a", 0, 0, 0], ["La", "3a", 0, 0, 0.3263], ["Ir", "3a", 0, 0, 0.5583], ["Zn", "3a", 0, 0, 0.7577], ["Zn", "9b", 0.1638, 0.8362, 0.4911], ["Zn", "9b", 0.1668, 0.8332, 0.1481], ["Zn", "9b", 0.1692, 0.8308, 0.8392], ["Zn", "18c", 0, 0.2821, 0.6572]], "relaxed_in": "r²SCAN", "starting_structure": "a calculated one from the Alexandria database"}, "values": {"sites": {"La1": {"Vzz_1e21_V_per_m2": null}, "La2": {"Vzz_1e21_V_per_m2": -5.03, "asymmetry": 0.0, "isotope": "139La", "quadrupole_coupling_size_MHz": 25.1, "highest_NQR_line_MHz": 5.37}, "Zn1": {"Vzz_1e21_V_per_m2": -4.82, "asymmetry": 0.0, "isotope": "67Zn", "quadrupole_coupling_size_MHz": 14.2, "highest_NQR_line_MHz": 4.26}, "Zn2": {"Vzz_1e21_V_per_m2": 3.16, "asymmetry": 0.66, "isotope": "67Zn", "quadrupole_coupling_size_MHz": 9.32, "highest_NQR_line_MHz": 2.61}, "Zn3": {"Vzz_1e21_V_per_m2": -3.92, "asymmetry": 0.49, "isotope": "67Zn", "quadrupole_coupling_size_MHz": 11.6, "highest_NQR_line_MHz": 3.33}, "Zn4": {"Vzz_1e21_V_per_m2": 1.68, "asymmetry": 0.5, "isotope": "67Zn", "quadrupole_coupling_size_MHz": 4.96, "highest_NQR_line_MHz": 1.43}, "Zn5": {"Vzz_1e21_V_per_m2": 2.9, "asymmetry": 0.82, "isotope": "67Zn", "quadrupole_coupling_size_MHz": 8.56, "highest_NQR_line_MHz": 2.33}}}, "ground_state": {"method": "r²SCAN", "program": "our DFT code", "energy_above_hull_meV_per_atom": 10, "magnetic_order": "none"}, "notes_on_the_results": {"notes": ["In 10²¹ V/m², Vzz comes out as −0.1 (asymmetry 0.00) at La1. That isn't given as a value, since it changes much with the k-points.", "At Ir, a coarser mesh of k-points changes the gradient by 16%.", "By Löwdin's projections, Ir's d orbitals hold 8.54 electrons, and dxy + dx²−y² − (dxz + dyz)/2 − dz² is +0.02, with z along the axis of Vzz. These counts move charge from anions to cations, so they compare only between sites with like neighbours, and to about 0.03 electron. A positive imbalance makes Vzz more positive, but uneven p orbitals, which aren't counted, often outweigh it.", "At La2, Zn1, Zn2, Zn3, Zn4 and Zn5, a coarser mesh of k-points may change the gradient by up to a quarter, or by 0.04 × 10²¹ V/m² where it is small.", "Where the asymmetry is near 1, Vzz's sign and axis say little."]}, "run_times": {"this_property": ["Our DFT code, r²SCAN single point with electric field gradients, 2 runs (19 atoms, 800 eV cutoff): 2.3 min (400 k-points) and 3.7 min (720 k-points) on 16 vCPUs.", "Our DFT code, r²SCAN single point (19 atoms, 400 k-points): 38 s on 16 vCPUs (AMD EPYC).", "Together these used 1.8 vCPU-hours."]}}